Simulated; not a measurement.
{"formula": "Tl2AgZnF6", "space_group": "I4/mmm", "property": "relaxed structure and formation energy", "method": {"name": "r²SCAN", "program": "our DFT code", "known_error": "On oxides and halides in our tests, it missed measured formation enthalpies by 0.07 eV per atom and volumes by 1% on average. Its competing phases and elements may have used any of our builds. Put on one zero, their energies agreed within 0.13 meV per atom in nine of ten, but about one magnetic run in fifty ended in another state."}, "notes": ["A learned potential took the relaxation's first steps, and DFT finished it. No distortion of lower symmetry was looked for, except any that an order of spins or orbitals brings, so the crystal may be unstable against one.", "The values with spin–orbit coupling rest on a further run, with no atom moved and the spins started along c. All the others leave it out. In our tests on six compounds, our DFT code and VASP differed by 0.01 eV per atom on average in the coupling's effect on the formation energy.", "The hull is built from a list of measured and predicted phases of these elements, in the same method. Most of those were relaxed by a learned potential and then loosely by DFT, which in a few left the potential's cell as it was.", "In our tests the cohesive energies of 22 transition metals missed by 0.4 eV per atom on average, and a compound carries its elements' errors in proportion.", "Without spin–orbit coupling, which lowers free atoms of Tl, Pb, Bi and Po, the cohesive energy is too high.", "A label such as F1 counts that element's sites, in the structure's order.", "The formation energy is relative to hcp Tl, fcc Ag, hcp Zn and F₂ molecules.", "Our list of phases has no other structure of this formula, so none was compared.", "Its gap is called direct or indirect in the zone of the magnetic cell, which is twice as large as the crystal's primitive cell and folds its bands.", "r²SCAN can choose the wrong magnetic order, or give one to a crystal that really has none."], "caution": "Some of these results are doubtful; see the notes after them.", "values": {"formation_energy_eV_per_atom": -1.969, "energy_above_hull_meV_per_atom": 48, "cohesive_energy_eV_per_atom": 3.35, "band_gap_eV": 0.54, "gap_is_direct": false, "least_direct_gap_eV": 0.84, "density_g_per_cm3": 7.48, "volume_Å3_per_atom": 15.46, "magnetic_order": "antiferromagnetic", "kind_of_order_is_decided_in_this_method": true, "net_moment_μB_per_formula_unit": 0.0, "formation_energy_with_spin_orbit_eV_per_atom": -1.929, "band_gap_with_spin_orbit_eV": 0.54, "dimensions_of_bonding": 3, "is_polar": false, "nearest_neighbours_Å": {"Zn–F": 1.96, "Ag–F": 2.11, "Tl–F": 2.96}, "neighbours": {"Tl": "12 F (4 at 2.96 and 8 at 3.05 Å) [TlF₁₂ cuboctahedron]", "Ag": "6 F (4 at 2.11 and 2 at 2.51 Å) [AgF₆ octahedron, uneven bonds]", "Zn": "6 F (2 at 1.96 and 4 at 2.05 Å) [ZnF₆ octahedron]", "F1": "1 Zn at 1.96 Å, 1 Ag at 2.51 Å (Zn–F–Ag 180°) and 4 Tl at 2.96 Å", "F2": "1 Zn at 2.05 Å, 1 Ag at 2.11 Å (Zn–F–Ag 180°) and 4 Tl at 3.05 Å"}, "shortest_distances_of_other_pairs_Å": {"Tl–Ag": 3.69, "Tl–Zn": 3.69}, "lowest_mixture_of_other_formulas": [{"formula": "TlZnF3", "space_group": "Pm-3m", "share_of_atoms": 0.5, "formation_energy_eV_per_atom": -2.348, "structure_is_from": "the Materials Project"}, {"formula": "TlAg2F5", "space_group": "Pnma", "share_of_atoms": 0.246, "formation_energy_eV_per_atom": -1.617, "structure_is_from": "Alexandria"}, {"formula": "Tl3AgF6", "space_group": "P2_1/c", "share_of_atoms": 0.231, "formation_energy_eV_per_atom": -1.841, "structure_is_from": "Alexandria"}, {"formula": "Ag2F", "space_group": "P-3m1", "share_of_atoms": 0.023, "formation_energy_eV_per_atom": -0.847, "structure_is_from": "the Materials Project"}], "energy_above_that_mixture_meV_per_atom": 48}, "structure": {"cell": {"a": 5.886, "c": 8.925}, "sites": [["Tl", "4d", 0, 0.5, 0.25], ["Ag", "2a", 0, 0, 0], ["Zn", "2b", 0, 0, 0.5], ["F", "4e", 0, 0, 0.2808], ["F", "8h", 0.2541, 0.2541, 0]], "relaxed_in": "r²SCAN", "before_relaxation": {"source": "a calculated one from the Alexandria database", "space_group": "I4/mmm", "cell": {"a": 6.016, "c": 9.086}, "sites": [["Tl", "4d", 0, 0.5, 0.25], ["Ag", "2a", 0, 0, 0], ["Zn", "2b", 0, 0, 0.5], ["F", "4e", 0, 0, 0.2821], ["F", "8h", 0.2542, 0.2542, 0]]}}, "notes_on_the_results": {"notes": ["Through its 12 F, Tl shares faces with 6 Tl, 4 Ag and 4 Zn, and corners with 12 Tl. Through its 6 F, Ag shares faces with 8 Tl, and corners with 6 Zn. Through its 6 F, Zn shares faces with 8 Tl, and corners with 6 Ag.", "Without a U, the gap in r²SCAN of a compound with moments on an open d shell can be several times too narrow."]}, "run_times": {"relaxation_and_ground_state": ["The learned potential PET-MAD, first guess at the structure, which DFT may not use (10 atoms): 15 s on 4 vCPUs (AMD EPYC).", "Our DFT code, r²SCAN single point, 9 runs: from 6 s (10 atoms, 75 k-points, spin-polarised) to 18 s (10 atoms, 8×8×8 k-mesh, spin-polarised) on 4 vCPUs (Intel Xeon), summing to 88 s.", "Our DFT code, r²SCAN single point (20 atoms, 64 k-points, spin-polarised, light settings): 23 s on 16 vCPUs (Intel Xeon).", "Our DFT code, r²SCAN relaxation, 4 runs (spin-polarised): from 6 s (10 atoms, 245 k-points, 2 steps) to 12 s (20 atoms, 216 k-points, 4 steps) on 16 vCPUs, summing to 35 s.", "Our DFT code, r²SCAN single point with band energies, 4 runs (20 atoms, spin-polarised): from 4 s (36 k-points, bands at 12 k-points) to 95 s (216 k-points, bands at 101 k-points) on 16 vCPUs, summing to 2.6 min.", "Our DFT code, r²SCAN+SOC single point with band energies (20 atoms, 36 k-points, bands at 12 k-points): 31 s on 16 vCPUs (Intel Xeon).", "Together these used 72 vCPU-minutes."]}}